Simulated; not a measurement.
{"formula": "V5W2Fe", "space_group": "I4/mmm", "property": "Bader charges", "method": {"name": "r²SCAN, with Bader's analysis of the density", "program": "our DFT code", "known_error": "In our tests on over 100 crystals, our DFT code's and VASP's mean charges of an element differed by 0.01 e in the median, and by about 0.3 e at most, in perchlorates, where our DFT code's match a calculation with all the electrons."}, "notes": ["Sites are numbered by element in the order of the structure's list, and are given only where an element's atoms differ by 0.05 e or more.", "A Bader charge is not an oxidation state: in a salt it's usually smaller, and in an alloy it also counts how the atoms share the space.", "Our own script averages the atoms' charges, and gives any maximum of the density on a bond between two like atoms of a non-metal or metalloid to those atoms.", "Electrons between the atoms, as in an electride, count as an atom's unless the density has a maximum there.", "The values leave out spin–orbit coupling.", "The remaining notes are on the crystal's structure and ground state.", "r²SCAN puts the magnetic metals Cr, Fe and Co too low in energy beside many of their compounds, so one that has been made can seem unstable, most of all where that element is among its competing phases.", "r²SCAN can give a metal moments that are too large, or that the real one lacks, and can choose the wrong order."], "structure": {"cell": {"a": 4.271, "c": 12.04}, "sites": [["V", "2a", 0, 0, 0], ["V", "8g", 0, 0.5, 0.1224], ["W", "4e", 0, 0, 0.2478], ["Fe", "2b", 0, 0, 0.5]], "relaxed_in": "r²SCAN", "starting_structure": "a calculated one from the Alexandria database"}, "values": {"mean_charges_e": {"V": 0.56, "W": -0.9, "Fe": -0.99}, "charges_of_unlike_sites_e": {"V1": 0.31, "V2": 0.62}, "mean_basin_volumes_Å3": {"V": 11.2, "W": 18.9, "Fe": 15.9}}, "ground_state": {"method": "r²SCAN", "program": "our DFT code", "energy_above_hull_meV_per_atom": 37, "magnetic_order": "antiferromagnetic"}, "run_times": {"this_property": ["Our DFT code, r²SCAN single point with Bader charges (16 atoms, 432 k-points, spin-polarised): 42 s on 16 vCPUs (AMD EPYC)."]}}